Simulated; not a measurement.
{"formula": "Al8SiO14", "space_group": "Pmc2_1", "property": "surface energy and band edges", "of": {"face": "(0 1 2)", "terminations": ["Al, with AlO5 (out of AlO6) at 0.51 Å and O at 0.87 Å beneath it as cut", "O, with O (out of AlO6) at 0.25 Å and AlSi at 1.07 Å beneath it as cut"]}, "method": {"name": "r²SCAN on a slab", "program": "dft"}, "notes": ["The cut isn't flat, but goes round some atoms.", "The cut breaks 8.6 Al–O (1.68 to 2.20 Å) bonds per nm², for the two new faces together.", "The slab's two sides differ, so its energy and stress are their means, and any pair of numbers is in the order of the terminations.", "The slab is bare and stoichiometric. A learned potential (PET-OMat) chose its cut.", "The remaining notes are on the crystal's structure and ground state.", "The gap in r²SCAN is typically 20 to 30% too narrow, by our tests."], "caution": "Some of these results are doubtful; see the notes after them.", "structure": {"cell": {"a": 2.938, "b": 7.688, "c": 22.99}, "sites": [["Al", "2a", 0, -0.003, 0], ["Al", "2a", 0, 0.0632, 0.1306], ["Al", "2a", 0, 0.1047, 0.7964], ["Al", "2a", 0, 0.4414, 0.6987], ["Al", "2a", 0, 0.4845, 0.825], ["Al", "2b", 0.5, 0.2684, 0.5858], ["Al", "2b", 0.5, 0.2302, 0.2442], ["Al", "2b", 0.5, 0.2459, 0.9108], ["Si", "2a", 0, 0.3737, 0.0292], ["O", "2a", 0, 0.1611, 0.8708], ["O", "2a", 0, 0.1587, 0.1964], ["O", "2a", 0, 0.2028, 0.5352], ["O", "2a", 0, 0.1802, 0.0597], ["O", "2a", 0, 0.3202, 0.7657], ["O", "2a", 0, 0.3447, 0.6295], ["O", "2a", 0, 0.3165, 0.2896], ["O", "2a", 0, 0.3426, 0.9605], ["O", "2b", 0.5, 0.0059, 0.2797], ["O", "2b", 0.5, 0.0523, 0.6199], ["O", "2b", 0.5, 0.0488, 0.964], ["O", "2b", 0.5, 0.4492, 0.8653], ["O", "2b", 0.5, 0.4409, 0.2008], ["O", "2b", 0.5, 0.4699, 0.0471]], "relaxed_in": "r²SCAN", "starting_structure": "a calculated one from the Materials Project", "slab": {"atoms": 138, "thickness_A": 19.2, "surface_cell": {"a": 2.94, "b": 27.66, "gamma": 90.0}}}, "values": {"mean_surface_energy_J_per_m2": null, "ionisation_energy_eV": null, "electron_affinity_eV": null}, "ground_state": {"method": "r²SCAN", "program": "dft", "energy_above_hull_meV_per_atom": 104, "magnetic_order": "none"}, "notes_on_the_results": {"notes": ["As cut, the slab has an electric field inside, from a polar cut or from charge that passes between its sides, and it wasn't relaxed. Another termination of this face needn't have one. Such a field tilts a slab's levels, and makes its energy depend on its thickness. So its figures are unreliable, and none is given as a value."], "on_the_method": {"known_error": "None applies, since it gives no value."}}, "run_times": {"this_property": ["The learned potential PET-OMat, first guess at the structure, which DFT may not use (46 atoms): 15 s on 4 vCPUs (AMD EPYC).", "The learned potential PET-OMat, screening and relaxations of candidate slabs, 8 runs: from 10 s (at most 128 atoms) to 16 min (at most 200 atoms, 7 faces) on 16 vCPUs, summing to 51 min.", "r²SCAN single point, 24 runs: from 12 s (46 atoms, 35 k-points) to 23 min (230 atoms, 38 k-points, cell with vacuum) on 16 vCPUs (AMD EPYC), summing to 83 min.", "r²SCAN single point, 2 runs (46 atoms, 28 k-points): 38 to 40 s each on 4 vCPUs (AMD EPYC).", "r²SCAN single point, 2 runs: 6 s (46 atoms, 513 k-points) and 8 s (92 atoms, 240 k-points) on one H100 GPU.", "r²SCAN single point (46 atoms, 418 k-points): 8.0 min on 4 vCPUs (Intel Xeon Platinum 8488C).", "r²SCAN relaxation in a fixed cell, 3 runs (cell with vacuum): from 38 s (92 atoms, 6 k-points, 5 steps) to 9.8 min (138 atoms, 26 k-points, 19 steps) on 16 vCPUs (AMD EPYC), summing to 12 min.", "r²SCAN single point with band energies (138 atoms, 57 k-points, bands at 19 k-points, cell with vacuum): 4.9 min on 16 vCPUs (AMD EPYC).", "r²SCAN single point with band energies (46 atoms, 21 k-points, bands at 1 k-point): 25 s on 4 vCPUs (AMD EPYC).", "HSE06 single point (46 atoms, 21 k-points): 29 s on 16 vCPUs (AMD EPYC).", "Together these used 41 vCPU-hours and 14 s of an H100.", "These runs were for 8 cuts of its faces together."]}}